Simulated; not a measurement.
{"fragment": "CH3I", "formula": "CH3I", "face": "NiSi(111)", "about": "Part of a network of reactions for the thermal atomic layer deposition of NiSi on itself. The slab was cut from the crystal at rev-vdW-DF2's lattice (a = 5.156, b = 3.364, c = 5.600 Å), and is 8.2 Å thick, with its lowest 57% of atoms held and Ni and Si outermost. In rev-vdW-DF2 it had the lowest surface energy, by only 1 to 3%, of 39 endings of 9 low-index faces that aren't polar, each in its smallest cell, at chemical potentials midway between those of the film's equilibria with its two neighbouring solids. In rev-vdW-DF2's tests of this slab with Cl, CO and an adatom, a finer k-mesh than the energies' moved an energy of adsorption by up to 0.01 eV (0.8%), a wider cell (where the site was the same) by 0.009 eV (0.7%), and more held layers by 0.03 eV (2.3%), where the percentages are of those energies' mean size.", "method": "Plane-wave PAW DFT. rev-vdW-DF2 made the structures and vibrations, from starts that learned potentials proposed, and r²SCAN+rVV10, optB88-vdW and RPBE are single points on those structures. optB88-vdW is close kin to rev-vdW-DF2, so their agreement shows little, and RPBE has no dispersion, so it binds large fragments too weakly. A star marks what is adsorbed. Each fragment is alone in its cell on a clean face, where a film that grows is crowded and rough. Energies are electronic, with no zero-point energy unless they say so. The slab is Ni42Si48, with its lowest 51 atoms held, in a cell of 1.16 nm² by 25 Å, with a dipole correction. Its k-mesh is 2×2 shifted for structures and 3×3 shifted for energies, which are extrapolated from a Gaussian smearing of 0.2 eV. Each energy had a search for lower electronic states. rev-vdW-DF2's also tested for a magnet, and the other methods have spin only where it found one. Free molecules and solids were relaxed in rev-vdW-DF2 too, in cells and meshes of their own, and each method has one cutoff for them and the slab. Atoms count as bonded within 1.22 times the sum of their covalent radii plus 0.1 Å, and hollows of different stacking aren't told apart. Wavenumbers are with the slab held still, so by the reduced mass the stretch of a bond to one of its atoms is too low, by up to about half where that atom is much the lighter.", "search": "The learned potential PET-MAD relaxed 40 starts, which were made by docking it at random sites. It then tried 16 changes to the lowest. Another learned potential relaxed 96 more starts. DFT relaxed 5 of the proposed structures.", "known_errors": ["Against 9 binding energies of H, O and small molecules on Ru, Rh and Ir, derived from measurements, the mean absolute error was 0.33 eV (29% of the mean size) in rev-vdW-DF2, 0.49 (43%) in r²SCAN+rVV10, 0.33 (29%) in optB88-vdW and 0.29 (25%) in RPBE. In rev-vdW-DF2, all of them were too strong. RPBE's error is mostly that of NH₃ and two alkanes, which it binds too weakly or not at all. In rev-vdW-DF2, 7 differences between them of over 0.2 eV (0.61 on average) were 25% off, and 100% had the right sign. So rev-vdW-DF2 missed our pass mark (0.2 eV and 25%, with differences under 50% off and 85% right in sign). Trends between faces are barely tested. No measured case had a halogen, a precursor or a large ligand, or was on Mo or a compound.", "A random 75 early fragments were searched again, about three times as hard and from another seed. In rev-vdW-DF2 that found a state over 0.1 eV lower (3% of a mean formation energy) in 6 of them, by at most 0.8 eV. The larger ones among them had had about 50 to 65 starts on PET-MAD, where later ones have 112."], "adsorption_energy_eV": {"reaction": "CH3I(g) → CH3I*", "rev-vdW-DF2": -0.63, "r²SCAN+rVV10": -0.7, "optB88-vdW": -0.65, "RPBE": -0.04, "range": "0.66 eV, 131% of their mean size (0.07 eV without RPBE)", "signs": "agree"}, "formation_energy_eV": {"reaction": "CH4(g) + HI(g) → CH3I* + H2(g)", "rev-vdW-DF2": 0.03, "r²SCAN+rVV10": 0.03, "optB88-vdW": -0.01, "RPBE": 0.69, "range": "0.70 eV, 368% of their mean size (0.04 eV without RPBE)", "signs": "too near zero to tell"}, "desorption": {"about": "Whole, by detailed balance with an ideal gas, assuming that every collision sticks with no barrier, on 15 sites a nm². It may react sooner. The adsorbate's atoms vibrate harmonically on a rigid slab, with imaginary modes and those under 50 cm⁻¹ raised to that, which understates the entropy of what is loosely bound.", "°C": [200, 300, 400], "rev-vdW-DF2_zero_point_change_on_adsorbing_eV": 0.02, "free_energy_of_adsorption_at_10_Pa_eV": {"rev-vdW-DF2": [0.48, 0.7, 0.91], "r²SCAN+rVV10": [0.4, 0.62, 0.83], "optB88-vdW": [0.46, 0.68, 0.89]}, "log10_rate_constant_per_s": {"rev-vdW-DF2": [8.9, 9.9, 10.6], "r²SCAN+rVV10": [8.1, 9.2, 10.0], "optB88-vdW": [8.7, 9.7, 10.4], "range": [0.8, 0.7, 0.6]}, "unbound_at_this_structure_or_too_weakly_bound_for_a_rate_in": ["RPBE"]}, "in_rev-vdW-DF2": {"bonded": "I to 1 Si", "bonds_to_the_slab_Å": {"I5–Si(s)": [2.88]}, "own_bonds_Å": {"C1–H2": 1.09, "C1–H3": 1.09, "C1–H4": 1.09, "C1–I5": 2.18}, "bader_charge_e": 0.1, "bader_charges_e": {"C1": -0.17, "H2": 0.06, "H3": 0.06, "H4": 0.05, "I5": 0.09}, "work_function_eV": {"clean": 4.92, "with_it": 4.17}, "largest_move_of_a_slab_atom_Å": 0.09, "wavenumbers_cm-1": "26 29 44 59 99 103 474 855 860 1213 1401 1407 2979 3096 3107", "poses_and_their_eV_above_it_on_the_structures_mesh": [["I to 1 Si", 0.0], ["I to 1 Ni", 0.25]], "structure_Å": "C1 0.00 0.00 3.35; H2 0.43 -0.98 3.13; H3 0.56 0.81 2.87; H4 -0.14 0.17 4.42; I5 -1.98 0.00 2.44; Si(s) -0.65 -0.35 -0.09"}, "run_times": ["a search for a fragment's poses with the learned potential PET-MAD (95 atoms): 241 s on 16 vCPUs (AMD EPYC).", "relaxations with a learned potential, and not DFT (95 atoms): 25 s on one shared H100.", "rev-vdW-DF2 relaxation of a slab, 6 runs (90 to 95 atoms): 40 to 341 s each on 16 vCPUs (AMD EPYC).", "rev-vdW-DF2 single point on a slab, with a search for lower electronic states, 3 runs (90 to 95 atoms): 27 to 255 s each on 16 vCPUs (AMD EPYC).", "r²SCAN+rVV10 single point on a slab, with a search for lower electronic states, 2 runs (90 to 95 atoms): 126 to 158 s each on 16 vCPUs (AMD EPYC).", "optB88-vdW single point on a slab, with a search for lower electronic states, 2 runs (90 to 95 atoms): 40 to 44 s each on 16 vCPUs (AMD EPYC).", "RPBE single point on a slab, with a search for lower electronic states, 2 runs (90 to 95 atoms): 29 to 49 s each on 16 vCPUs (AMD EPYC).", "rev-vdW-DF2 force constants of an adsorbate by finite differences in the DFT code (95 atoms): 752 s on 16 vCPUs (AMD EPYC)."]}